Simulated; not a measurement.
{"formula": "SrIn2SnBr6", "space_group": "R3", "property": "Mössbauer parameters", "of": {"nucleus": "119Sn"}, "method": {"name": "r²SCAN+rVV10", "program": "dft", "known_error": "In our tests its isomer shifts missed 27 measured ones by 0.12 mm/s on average, and its splittings were typically a quarter off, and too large for tin(II)."}, "notes": ["The parameters are for atoms at rest. Velocities are for the γ ray of 23.87 keV. The splitting has the sign of eQVzz, for the excited level's tabulated quadrupole moment Q of −132 mb (Stone, IAEA, INDC(NDS)-0833, 2021).", "The isomer shift is against CaSnO₃ or SnO₂, from the density at the nucleus by a straight line that is fitted to the measured shifts of 27 sites. How well it ranks similar crystals hasn't been tested.", "Spin–orbit coupling is left out, which can move the gradients at and beside In and Sn. In our tests it moved some heavy elements' by next to nothing, and Bi's in Bi₂Se₃ by over half.", "The remaining notes are on the crystal's structure and ground state.", "The gap of a halide in r²SCAN+rVV10 is typically 25 to 35% too narrow, by our tests."], "caution": "The crystal's structure or ground state is in some doubt; see the notes after the results.", "values": {"sites": {"Sn": {"isomer_shift_mm_per_s": 4.18, "quadrupole_splitting_mm_per_s": -0.03, "Vzz_1e21_V_per_m2": 0.4, "asymmetry": 0, "Vzz_axis": "along c"}}}, "structure": {"cell": {"a": 8.219, "c": 18.525}, "sites": [["Sr", "3a", 0, 0, 0], ["In", "3a", 0, 0, 0.2292], ["In", "3a", 0, 0, 0.7309], ["Sn", "3a", 0, 0, 0.5021], ["Br", "9b", 0.0387, 0.407, 0.7736], ["Br", "9b", 0.038, 0.6189, 0.2678]], "relaxed_in": "r²SCAN+rVV10", "starting_structure": "a calculated one from the Alexandria database"}, "ground_state": {"method": "r²SCAN+rVV10", "program": "dft", "energy_above_hull_meV_per_atom": 78, "magnetic_order": "none"}, "notes_on_the_results": {"notes": ["By Löwdin's projections, Sn's valence shell holds 1.94 s and 1.41 p electrons, of which the p orbital along the axis of Vzz holds 0.46 electrons, and the two across it 0.47 each on average. These counts move charge from anions to cations, so they compare only between sites with like neighbours, and to about 0.03 electron. In our tests an imbalance of under 0.2 electron followed the gradient poorly. In a few test crystals an s electron was worth about +3.6 mm/s of shift, and a p electron −0.4.", "The remaining notes are on the crystal's structure and ground state.", "The crystal's relaxation moved far from the starting structure."]}, "run_times": {"this_property": ["r²SCAN+rVV10 single point with electric field gradients (10 atoms, 5×5×5 k-mesh): 45 s on 4 vCPUs (Intel Xeon).", "r²SCAN+rVV10 single point (10 atoms, 5×5×5 k-mesh): 50 s on 4 vCPUs (Intel Xeon).", "Together these used 6.3 vCPU-minutes."]}}